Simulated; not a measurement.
{"formula": "K2LiIrH6", "space_group": "P-3m1", "property": "electric field gradients and quadrupole couplings", "method": {"name": "r²SCAN", "program": "dft", "known_error": "These runs use's own PAW data, which differ from the ground state's."}, "notes": ["The gradients are for atoms at rest. Vzz is the tensor's principal value of largest size. A coupling is the size of eQVzz/h, for the isotope's tabulated quadrupole moment Q (Stone, IAEA, INDC(NDS)-0833, 2021).", "Spin–orbit coupling is left out, which can move the gradients at and beside Ir. In our tests it moved some heavy elements' by next to nothing, and Bi's in Bi₂Se₃ by over half.", "Our tests had no ²H.", "The remaining notes are on the crystal's structure and ground state.", "The gap in r²SCAN is typically 20 to 30% too narrow, by our tests.", "With spin–orbit coupling a gap in r²SCAN is usually too narrow, so it needn't be nearer the real one than the gap without."], "structure": {"cell": {"a": 5.724, "c": 4.919}, "sites": [["K", "2d", "1/3", "2/3", 0.2854], ["Li", "1a", 0, 0, 0], ["Ir", "1b", 0, 0, 0.5], ["H", "6i", 0.1381, 0.8619, 0.6984]], "relaxed_in": "r²SCAN", "starting_structure": "a calculated one from the Alexandria database"}, "values": {"sites": {"K": {"Vzz_1e21_V_per_m2": 2.66, "asymmetry": 0.0, "isotope": "39K", "quadrupole_coupling_size_MHz": 3.88, "highest_NQR_line_MHz": 1.94}, "Li": {"Vzz_1e21_V_per_m2": -0.32, "asymmetry": 0.0, "isotope": "7Li", "quadrupole_coupling_size_MHz": 0.306, "highest_NQR_line_MHz": 0.153}, "Ir": {"Vzz_1e21_V_per_m2": 0.79, "asymmetry": 0.0, "Vzz_axis": "along c", "isotope": "191Ir", "quadrupole_coupling_size_MHz": 15.6, "highest_NQR_line_MHz": 7.8}, "H": {"Vzz_1e21_V_per_m2": 1.13, "asymmetry": 0.12, "isotope": "2H", "quadrupole_coupling_size_MHz": 0.078, "highest_NQR_line_MHz": 0.061}}}, "ground_state": {"method": "r²SCAN", "program": "dft", "energy_above_hull_meV_per_atom": 0, "magnetic_order": "none"}, "notes_on_the_results": {"notes": ["By Löwdin's projections in the DFT code, Ir's d orbitals hold 8.18 electrons, and dxy + dx²−y² − (dxz + dyz)/2 − dz² is +0.04, with z along the axis of Vzz. These counts move charge from anions to cations, so they compare only between sites with like neighbours, and to about 0.03 electron. A positive imbalance makes Vzz more positive, but uneven p orbitals, which aren't counted, often outweigh it.", "The gradient at Ir is less sure than the known error says."]}, "run_times": {"this_property": ["r²SCAN single point with electric field gradients (10 atoms, 384 k-points): 14 s on 4 vCPUs (Intel Xeon).", "r²SCAN single point (10 atoms, 384 k-points): 9 s on 4 vCPUs (Intel Xeon).", "Together these used 92 vCPU-seconds."]}}